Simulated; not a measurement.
{"material": "amorphous SiO₂/largely crystalline HfO₂ with an oxide layer of 75% Ta and 25% Ba", "family": "dipole layers between amorphous silica and largely crystalline hafnia", "design": {"dopant": "Ta", "codopant": "Ba", "share": 25}, "added_cations_1e14_per_cm2": {"Ba": 1.81, "Ta": 5.44}, "method": "Learned potentials made this structure. NEP89 quenched the two films, and PET-MAD relaxed them, and then, with every mass set to 25 u, melted the middle of the stack at 5000 K, held it at 3200 K for 4.5 ps, cooled it to 1400 K in 9 ps and then to 100 K, and relaxed it. r²SCAN at 500 eV (PAW, Γ point, dipole correction) then relaxed it for up to 12 steps, towards 0.12 eV/Å. Atoms tagged 0 stayed where the potentials put them, and those tagged 2 moved as one body. The undoped stacks' and crystalline oxides' values were calculated beforehand in the DFT code, with the same PAW files. A threshold shift is the vacuum step of a blank, which is the same stack with a layer of HfO₂, less this stack's.", "check_against_measurements": "This method missed its check: for six elements, differences between mean shifts were 0.32 V off, where 0.25 was allowed and predicting no change gives 0.44. That supports a large change's direction, and not its size. The other quantities are unchecked. No measured shift was compared for Ba.", "limits": "There is no silicon channel, gate metal or fixed charge, and the layer was put at the interface by hand. The potentials have no explicit long-range electrostatics. PET-MAD's energies favour large dipoles more than r²SCAN's do, so it probably exaggerates differences between layers. The slab's free faces can set its gap. The melt's height is fixed by an assumed volume for each oxide, which the added thickness mostly repeats.", "note": "This is one small glass. Its step scatters from glass to glass by 0.6 to 1.2 V, depending on the layer, so only the mean of many is a prediction. A state's shares are as the DFT code divides it among the atoms, and another division would give other shares.", "zero_of_the_shifts": "The blank only adds HfO₂ to HfO₂, which should shift nothing, yet its vacuum step lies 0.26 ± 0.05 V from that of the stack with no layer, for an unknown cause. So the zero of these shifts is unsure by about that much, and those from the blank were mostly more negative than the measured ones.", "threshold_shift_of_all_cells_V": {"mean": -0.51, "standard_error": 0.082, "cells": 127, "mean_from_the_stack_with_no_layer": -0.246}, "r2SCAN": {"vacuum_step_hafnia_less_silica_eV": -1.539, "slab_gap_eV": 3.893, "highest_filled_state_shares": {"Si": 0.05, "O": 0.92, "Hf": 0.0, "Ta": 0.0, "Ba": 0.02}, "lowest_empty_state_shares": {"Si": 0.01, "O": 0.35, "Hf": 0.05, "Ta": 0.56, "Ba": 0.03}, "threshold_shift_V": -0.544, "largest_force_left_eV_per_angstrom": 0.083, "dopants": {"Ba": {"effective_coordination_number": 5.83, "oxygen_bond_angstrom": 2.698, "share_of_its_oxygens_on_Si": 0.57, "share_of_its_oxygens_on_Hf": 0.29}, "Ta": {"effective_coordination_number": 4.78, "oxygen_bond_angstrom": 1.923, "share_of_its_oxygens_on_Si": 0.22, "share_of_its_oxygens_on_Hf": 0.59}}, "Si_O_Si_bridges": 44, "oxygens_on_one_Si": 8, "O_O_bonds": 0}, "structure_from_the_learned_potentials": {"cell_angstrom": [10.5, 10.5, 30.0], "elements": "Si Si Si O O Si O Si O O O O O Si O Si O Si O O O Si O O Si O O O O O Si Si Si O Si Si O Si O O O O Si O Si O O O O O Si Si O O O Si Si O O O Si O O Si O O O O O O O O Hf O O O Hf O O O O O O O O O O O Hf Hf O O O O Hf O Hf Hf Hf Hf Hf O O O O Hf O Hf O Hf Hf O O O O Hf O O Hf O Hf Hf Hf O O Hf Hf O Hf Hf O O O O Hf O O O O O O O O O O Ta O O O Ba O Ta O O Ta Ta O O O Ta O O O O O Ba Ta O O", "tags": "1000001001111010101000100000111111001100000110100011111111101111011010001222122122122221111112211121212112121222112111222112211122122121112212211111111111111111111111111", "positions_angstrom": [[3.594, 5.629, 11.902], [4.351, 6.326, 8.973], [2.448, 8.462, 8.124], [2.838, 4.144, 6.284], [7.627, 9.33, 5.426], [5.653, 1.527, 7.873], [5.253, 0.654, 9.147], [7.677, 0.293, 6.12], [6.146, 0.677, 6.554], [10.426, 4.388, 12.662], [7.694, 4.719, 20.741], [3.699, 6.33, 10.457], [0.905, 0.148, 11.036], [7.079, 5.138, 6.226], [4.9, 0.632, 13.199], [1.261, 4.443, 6.534], [1.592, 2.157, 12.589], [0.442, 7.311, 6.474], [4.489, 9.523, 11.04], [1.574, 8.473, 6.74], [0.241, 3.421, 5.732], [9.214, 2.897, 6.049], [7.741, 4.504, 12.232], [8.537, 1.519, 5.39], [8.112, 7.9, 6.056], [5.745, 7.101, 8.814], [7.882, 7.853, 7.677], [10.353, 6.924, 7.925], [9.406, 3.993, 10.21], [9.197, 10.053, 12.119], [0.256, 7.223, 9.502], [8.574, 0.949, 11.539], [6.24, 4.501, 12.896], [0.658, 5.8, 10.194], [7.291, 6.694, 8.666], [4.309, 4.074, 6.962], [5.693, 8.494, 13.242], [4.618, 9.616, 12.673], [3.362, 9.729, 8.472], [4.557, 2.524, 7.275], [8.149, 4.062, 5.665], [8.451, 0.153, 7.538], [8.473, 1.536, 8.407], [10.012, 8.22, 10.612], [3.981, 10.468, 9.808], [7.405, 5.312, 7.818], [1.515, 8.256, 9.412], [3.285, 7.091, 8.038], [7.002, 2.208, 8.476], [9.685, 7.836, 5.622], [1.674, 1.603, 11.06], [9.168, 3.815, 11.805], [8.07, 6.593, 10.022], [2.477, 4.488, 12.129], [7.087, 0.982, 12.16], [6.282, 1.385, 13.525], [0.118, 9.365, 11.628], [8.8, 1.073, 9.943], [7.615, 8.202, 20.65], [4.376, 4.826, 8.397], [1.388, 3.72, 13.045], [5.018, 4.785, 11.898], [1.566, 3.825, 14.647], [0.433, 4.252, 9.65], [0.984, 4.418, 8.153], [3.1, 1.174, 10.442], [1.156, 2.866, 10.165], [9.368, 2.627, 7.647], [5.047, 6.494, 18.982], [7.318, 6.586, 5.492], [1.026, 5.926, 5.896], [5.529, 4.662, 6.037], [4.108, 1.401, 19.01], [3.793, 6.464, 22.788], [6.28, 1.217, 24.547], [3.793, 9.963, 22.79], [6.638, 2.955, 20.396], [6.323, 6.464, 22.59], [1.076, 6.46, 22.611], [7.704, 1.097, 20.245], [6.28, 4.715, 24.544], [3.481, 1.21, 24.608], [9.841, 5.082, 16.922], [8.72, 8.212, 24.61], [1.035, 4.71, 24.567], [6.28, 8.22, 24.54], [9.05, 2.957, 22.796], [8.741, 6.772, 14.681], [6.433, 9.938, 20.367], [3.769, 8.104, 19.437], [5.22, 3.221, 18.903], [2.54, 6.483, 19.022], [6.114, 5.731, 13.932], [6.322, 9.971, 22.586], [2.332, 6.461, 24.191], [7.876, 6.323, 18.769], [1.219, 6.478, 20.564], [9.188, 4.771, 19.318], [10.168, 1.208, 23.09], [9.344, 1.441, 18.877], [7.573, 9.962, 24.175], [5.143, 8.14, 20.961], [1.077, 9.962, 22.61], [5.744, 1.144, 17.57], [5.126, 4.752, 20.919], [2.332, 2.959, 24.19], [8.044, 3.136, 18.787], [10.165, 4.708, 23.093], [7.282, 9.494, 18.482], [7.573, 6.461, 24.177], [2.332, 9.961, 24.191], [9.049, 9.96, 22.794], [4.689, 9.9, 19.191], [2.726, 2.959, 19.075], [6.325, 2.96, 22.588], [1.395, 4.955, 16.242], [3.138, 4.681, 17.131], [2.409, 1.051, 20.403], [7.573, 2.958, 24.176], [3.48, 8.211, 24.607], [4.911, 4.713, 23.071], [3.736, 4.798, 19.222], [6.489, 6.412, 20.433], [1.077, 2.955, 22.608], [3.796, 2.962, 22.792], [9.037, 8.166, 19.206], [1.107, 9.915, 20.503], [2.343, 4.627, 20.768], [4.91, 8.215, 23.069], [4.912, 1.213, 23.07], [10.343, 6.514, 19.128], [1.036, 8.212, 24.568], [8.719, 4.708, 24.608], [10.401, 4.694, 20.993], [10.166, 8.211, 23.093], [0.117, 3.139, 19.059], [8.527, 0.951, 17.098], [3.26, 0.944, 17.133], [1.036, 1.213, 24.568], [8.722, 1.208, 24.609], [9.191, 8.094, 17.133], [9.05, 6.46, 22.798], [3.479, 4.712, 24.606], [5.228, 1.315, 20.832], [9.235, 2.254, 12.211], [2.148, 8.004, 14.138], [1.632, 9.328, 15.499], [10.381, 8.185, 20.975], [10.499, 1.36, 20.907], [8.036, 7.438, 12.254], [3.196, 9.368, 13.339], [1.387, 2.87, 20.486], [6.81, 1.01, 14.992], [0.498, 1.073, 17.494], [8.568, 6.511, 16.436], [5.714, 7.42, 14.994], [2.404, 8.265, 20.88], [2.078, 9.322, 18.595], [3.199, 6.738, 13.008], [6.975, 0.026, 16.82], [1.418, 6.604, 15.261], [6.621, 6.248, 16.346], [3.974, 7.596, 15.392], [9.963, 9.974, 19.262], [0.749, 8.506, 12.864], [5.652, 3.604, 16.354], [1.777, 10.386, 17.058], [6.521, 8.895, 15.82], [6.057, 3.038, 13.615]]}, "structure_after_r2SCAN": {"cell_angstrom": [10.5, 10.5, 30.0], "elements": "Si Si Si O O Si O Si O O O O O Si O Si O Si O O O Si O O Si O O O O O Si Si Si O Si Si O Si O O O O Si O Si O O O O O Si Si O O O Si Si O O O Si O O Si O O O O O O O O Hf O O O Hf O O O O O O O O O O O Hf Hf O O O O Hf O Hf Hf Hf Hf Hf O O O O Hf O Hf O Hf Hf O O O O Hf O O Hf O Hf Hf Hf O O Hf Hf O Hf Hf O O O O Hf O O O O O O O O O O Ta O O O Ba O Ta O O Ta Ta O O O Ta O O O O O Ba Ta O O", "tags": "1000001001111010101000100000111111001100000110100011111111101111011010001222122122122221111112211121212112121222112111222112211122122121112212211111111111111111111111111", "positions_angstrom": [[3.605, 5.664, 11.864], [4.351, 6.326, 8.973], [2.448, 8.462, 8.124], [2.838, 4.144, 6.284], [7.627, 9.33, 5.426], [5.653, 1.527, 7.873], [5.265, 0.651, 9.138], [7.677, 0.293, 6.12], [6.146, 0.677, 6.554], [10.476, 4.394, 12.622], [7.694, 4.988, 20.466], [3.631, 6.362, 10.419], [0.901, 0.177, 10.973], [7.079, 5.138, 6.226], [4.861, 0.669, 13.084], [1.261, 4.443, 6.534], [1.597, 2.147, 12.573], [0.442, 7.311, 6.474], [4.499, 9.5, 10.97], [1.574, 8.473, 6.74], [0.241, 3.421, 5.732], [9.214, 2.897, 6.049], [7.784, 4.615, 12.245], [8.537, 1.519, 5.39], [8.112, 7.9, 6.056], [5.745, 7.101, 8.814], [7.882, 7.853, 7.677], [10.353, 6.924, 7.925], [9.406, 3.996, 10.201], [9.206, 10.118, 12.098], [0.239, 7.24, 9.494], [8.575, 0.998, 11.498], [6.247, 4.58, 12.816], [0.641, 5.822, 10.2], [7.291, 6.694, 8.666], [4.309, 4.074, 6.962], [5.634, 8.522, 13.166], [4.572, 9.645, 12.593], [3.362, 9.729, 8.472], [4.557, 2.524, 7.275], [8.149, 4.062, 5.665], [8.451, 0.153, 7.538], [8.473, 1.536, 8.407], [9.962, 8.289, 10.532], [3.981, 10.478, 9.781], [7.405, 5.312, 7.818], [1.516, 8.254, 9.412], [3.285, 7.091, 8.038], [7.002, 2.208, 8.476], [9.685, 7.836, 5.622], [1.685, 1.616, 11.036], [9.176, 3.87, 11.802], [8.097, 6.576, 10.0], [2.567, 4.456, 12.139], [7.03, 0.991, 11.954], [6.25, 1.435, 13.317], [0.099, 9.404, 11.561], [8.872, 1.1, 9.919], [7.623, 8.474, 20.418], [4.376, 4.826, 8.397], [1.426, 3.716, 13.017], [5.091, 4.938, 11.77], [1.573, 3.83, 14.619], [0.431, 4.272, 9.648], [0.984, 4.418, 8.153], [3.115, 1.186, 10.427], [1.174, 2.898, 10.169], [9.368, 2.627, 7.647], [5.056, 6.768, 18.717], [7.318, 6.586, 5.492], [1.026, 5.926, 5.896], [5.529, 4.662, 6.037], [4.094, 1.662, 18.719], [3.794, 6.741, 22.503], [6.281, 1.495, 24.262], [3.794, 10.241, 22.504], [6.637, 3.22, 20.124], [6.323, 6.742, 22.305], [1.076, 6.737, 22.326], [7.693, 1.369, 19.966], [6.28, 4.993, 24.259], [3.482, 1.487, 24.322], [9.78, 5.274, 16.762], [8.721, 8.489, 24.325], [1.036, 4.988, 24.282], [6.281, 8.498, 24.255], [9.05, 3.234, 22.51], [8.645, 6.934, 14.507], [6.418, 10.208, 20.105], [3.769, 8.372, 19.149], [5.228, 3.464, 18.63], [2.543, 6.74, 18.738], [6.036, 5.715, 13.945], [6.323, 10.248, 22.301], [2.333, 6.738, 23.905], [7.887, 6.615, 18.525], [1.231, 6.753, 20.279], [9.192, 5.036, 19.048], [10.168, 1.486, 22.805], [9.344, 1.716, 18.584], [7.574, 10.239, 23.89], [5.139, 8.415, 20.674], [1.077, 10.239, 22.324], [5.75, 1.356, 17.293], [5.136, 5.016, 20.637], [2.332, 3.237, 23.905], [8.041, 3.405, 18.511], [10.165, 4.986, 22.808], [7.284, 9.721, 18.263], [7.574, 6.739, 23.892], [2.332, 10.238, 23.906], [9.05, 10.237, 22.508], [4.674, 10.165, 18.918], [2.732, 3.225, 18.804], [6.325, 3.237, 22.302], [1.393, 5.023, 16.154], [3.202, 4.894, 16.896], [2.4, 1.326, 20.131], [7.573, 3.236, 23.891], [3.481, 8.488, 24.322], [4.912, 4.991, 22.786], [3.759, 5.065, 18.957], [6.497, 6.694, 20.165], [1.078, 3.233, 22.323], [3.796, 3.24, 22.506], [9.037, 8.452, 18.966], [1.11, 10.193, 20.226], [2.353, 4.901, 20.488], [4.911, 8.492, 22.784], [4.913, 1.491, 22.785], [10.348, 6.787, 18.861], [1.037, 8.49, 24.282], [8.72, 4.986, 24.323], [10.413, 4.948, 20.706], [10.166, 8.489, 22.807], [0.142, 3.427, 18.748], [8.502, 1.183, 16.851], [3.243, 1.162, 16.859], [1.037, 1.49, 24.282], [8.723, 1.485, 24.324], [9.186, 8.368, 16.884], [9.051, 6.738, 22.513], [3.48, 4.99, 24.32], [5.218, 1.583, 20.548], [9.154, 2.308, 12.229], [2.116, 8.052, 14.053], [1.577, 9.419, 15.336], [10.391, 8.464, 20.693], [10.494, 1.653, 20.617], [7.933, 7.598, 12.138], [3.134, 9.42, 13.214], [1.383, 3.148, 20.205], [6.886, 1.057, 14.733], [0.484, 1.344, 17.205], [8.564, 6.742, 16.283], [5.637, 7.515, 14.922], [2.411, 8.537, 20.594], [2.05, 9.595, 18.333], [3.209, 6.76, 12.975], [6.971, 0.209, 16.584], [1.364, 6.64, 15.137], [6.624, 6.436, 16.256], [3.9, 7.734, 15.343], [9.958, 10.26, 19.0], [0.723, 8.511, 12.767], [5.841, 3.799, 16.155], [1.744, 10.624, 16.789], [6.409, 9.028, 15.702], [6.016, 3.072, 13.413]]}, "run_times": ["melt and quench of 2 cells with the learned potential PET-MAD, 64 runs (169 atoms): 2,035 to 5,130 s each on 4 vCPUs (AMD EPYC, Intel Xeon).", "r²SCAN relaxation, 128 runs (169 atoms): 124 to 1,449 s each on 16 vCPUs (AMD EPYC, Intel Xeon).", "HSE06 single point, 4 runs (169 atoms): 440 to 736 s each on 16 vCPUs (AMD EPYC, Intel Xeon)."]}